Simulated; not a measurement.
{"formula": "VPd6Tl", "space_group": "P4/mmm", "property": "magnetic ground state among collinear orders", "method": {"name": "r²SCAN", "program": "dft", "known_error": "On metals of V to Ni other than oxides and halides in our tests, it told rightly whether a magnet has a net moment or is an antiferromagnet in 82 of 96, made strong magnets' net moments 14% too large on average, and gave moments to 13 of 22 that have no magnetic order. Its competing phases and elements may have used any of our builds. Put on one zero, their energies agreed within 0.13 meV per atom in nine of ten, but about one magnetic run in fifty ended in another state."}, "notes": ["The moments are spins alone, and a site's is that within a sphere whose radius is about 0.4 of its atom's shortest bond.", "The values with spin–orbit coupling rest on a further run, with no atom moved and the spins started along c. All the others leave it out.", "Plain r²SCAN's moments in the antiferromagnetic metals that we tested were about right where the measured ones are large, but 1 to 2 μB too high where those are about 2 μB or less. Plain r²SCAN also gives moments, small or large, to many metals that have no magnetic order."], "caution": "Some of these results are doubtful; see the notes after them.", "structure": {"cell": {"a": 3.951, "c": 7.961}, "sites": [["V", "1a", 0, 0, 0], ["Pd", "1c", 0.5, 0.5, 0], ["Pd", "1d", 0.5, 0.5, 0.5], ["Pd", "4i", 0, 0.5, 0.2335], ["Tl", "1b", 0, 0, 0.5]], "relaxed_in": "r²SCAN", "starting_structure": "a calculated one from the Alexandria database"}, "values": {"magnetic_order": "antiferromagnetic", "kind_of_order_is_decided_in_this_method": true, "net_moment_μB_per_formula_unit": 0.0, "site_moments_μB": {"V": [1.57, -1.57]}, "with_spin_orbit": {"sizes_of_spin_moments_μB": {"V": 1.59}}, "without_it_on_the_same_k_points": {"sizes_of_spin_moments_μB": {"V": 1.59}}, "list_of_orders": [{"order": "the ground state's order (spins opposed in all of the V–V pairs at 3.95 Å and all at 7.96 Å)", "energy_meV_per_magnetic_atom": -50}, {"order": "spins opposed in all of the V–V pairs at 3.95 Å and none at 7.96 Å", "energy_meV_per_magnetic_atom": -36}, {"order": "spins opposed in none of the V–V pairs at 3.95 Å and all at 7.96 Å", "energy_meV_per_magnetic_atom": -2.4}, {"order": "parallel spins", "energy_meV_per_magnetic_atom": 0}]}, "ground_state": {"method": "r²SCAN", "program": "dft", "energy_above_hull_meV_per_atom": 0}, "notes_on_the_results": {"notes": ["By their coarse meshes of k-points, the list's energies can be several meV off.", "Spins are opposed in all of the V–V pairs at 3.95 Å and in none at 5.59 Å. The spins form alternating (111) layers, 2.6 Å apart.", "This is the lowest state found from seven collinear starts. The list's distances and energies, per V, are from rougher runs with fewer k-points, on the structure relaxed from parallel spins. With the full k-points, and relaxed only where that promised a gain, this state lies 38 meV per V below parallel spins. Relaxing this order promised next to no gain, so its structure is the one to which the parallel start relaxed. The list leaves out further states, from +38 up."]}}